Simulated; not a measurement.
{"formula": "VWMo2", "space_group": "P4/mmm", "property": "orbital make-up of the electronic states", "method": {"name": "r²SCAN, with Löwdin's projections of the states", "program": "our DFT code", "known_error": "In our tests on 61 crystals, our DFT code and VASP agreed within 0.05 eV on a centre and 1 point on a share nine times in ten, but another choice of orbitals often changes a share by 10 to 60% of itself, and typically moves a centre by 0.1 eV, or by 0.3 for an early metal's d and 0.7 for a metal's p."}, "notes": ["Our DFT code projects the states on free atoms' orbitals, made orthogonal by Löwdin's method, and our own script averages over energy, so counts and shares are approximate.", "A shell's centre is the mean energy of the middle 80% of its filled states, over all its element's atoms, and its marks are the means around their 10% and 90% points. Its count includes its share of the bonds, so a formally empty shell has one too.", "Energies are from the Fermi level, and states are counted down to −17 eV. A shell may have gaps between its marks, so its centre is a mean and needn't be a level. Weight in a distant band can pull a mark far out, and the centre too.", "Densities of states are of both spins, and are converged to about 5%, except beside narrow peaks and in dips. Those at the Fermi level are averaged over about 0.1 eV, so beside a steep edge they take in its tail.", "The rest of the states lies in shells that aren't named, such as most elements' outer s, or in no orbital, as between the atoms. Most metals' empty p shells aren't projected on, so their neighbours' counts and shares take in part of that weight.", "These states are calculated without spin–orbit coupling, which would split W 5d."], "values": {"filled_shells": {"V 3d": {"electrons_per_atom": 3.8, "centre_eV": -1.79, "lower_mark_eV": -3.7, "upper_mark_eV": -0.6}, "W 5d": {"electrons_per_atom": 4.8, "centre_eV": -2.85, "lower_mark_eV": -4.7, "upper_mark_eV": -1.0}, "Mo 4d": {"electrons_per_atom": 5.3, "centre_eV": -2.54, "lower_mark_eV": -4.5, "upper_mark_eV": -0.9}}, "states_at_the_fermi_level_per_eV_per_atom": 0.45, "mean_states_per_eV_per_atom_in_ranges_from_the_fermi_level": {"−1.5 to 0 eV": 1.1, "−0.3 to 0 eV": 0.48, "0 to 0.3 eV": 0.45, "0 to 1.5 eV": 0.68}, "shares_at_the_fermi_level_percent": {"Mo 4d": 41, "V 3d": 25, "W 5d": 14, "the rest": 20}, "states_at_the_fermi_level_per_eV_per_atom_of_its_element": {"V 3d": 0.44, "W 5d": 0.25, "Mo 4d": 0.37}}, "structure": {"cell": {"a": 3.113, "c": 6.219}, "sites": [["V", "1a", 0, 0, 0], ["W", "1b", 0, 0, 0.5], ["Mo", "2h", 0.5, 0.5, 0.2447]], "relaxed_in": "r²SCAN", "starting_structure": "a calculated one from the Open Quantum Materials Database"}, "ground_state": {"method": "r²SCAN", "program": "our DFT code", "energy_above_hull_meV_per_atom": 9, "magnetic_order": "none"}, "notes_on_the_results": {"notes": ["Within 1.5 eV of the Fermi level the density of states, per eV and atom and averaged over about 0.1 eV, is highest (1.88) at −1.25 eV. It stays above half of that from −2.08 to −0.68 eV, which reaches beyond those 1.5 eV. Within 1.5 eV of the Fermi level it is lowest (0.44) at +0.05 eV.", "The remaining notes are on the crystal's structure and ground state.", "The crystal lies 9 meV per atom above another structure of this formula, one from OQMD in space group Fm-3m."]}, "run_times": {"this_property": ["Our DFT code, r²SCAN single point with density of states (4 atoms, 726 k-points, 4,851-point k-mesh for the density of states): 17 s on 4 vCPUs (AMD EPYC)."]}}